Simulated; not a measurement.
{"formula": "CaEuAu2Sb2", "space_group": "P3m1", "property": "magnetic ground state among collinear orders", "method": {"name": "r²SCAN+rVV10", "program": "dft", "known_error": "On compounds whose moments are Eu's in our tests, it told rightly whether a magnet has a net moment or is an antiferromagnet in 40 of 65, gave a net moment to 25 of the 51 antiferromagnets, and gave moments to all 6 that have no magnetic order. Its competing phases and elements may have used any of our builds. Put on one zero, their energies agreed within 0.13 meV per atom in nine of ten, but about one magnetic run in fifty ended in another state."}, "notes": ["The moments are spins alone, and a site's is that within a sphere whose radius is about 0.4 of its atom's shortest bond.", "The values with spin–orbit coupling rest on a further run, with no atom moved and the spins started along c. All the others leave it out.", "The polarisation is averaged over about 0.1 eV.", "r²SCAN can make the volume of a compound of divalent Eu 5% too small."], "caution": "Some of these results are doubtful; see the notes after them.", "structure": {"cell": {"a": 4.658, "c": 8.095}, "sites": [["Ca", "1a", 0, 0, 0], ["Eu", "1a", 0, 0, 0.4981], ["Au", "1b", "1/3", "2/3", 0.2084], ["Au", "1c", "2/3", "1/3", 0.7311], ["Sb", "1b", "1/3", "2/3", 0.7696], ["Sb", "1c", "2/3", "1/3", 0.2614]], "relaxed_in": "r²SCAN+rVV10", "starting_structure": "a calculated one from the Open Quantum Materials Database"}, "values": {"magnetic_order": "ferromagnetic", "kind_of_order_is_decided_in_this_method": false, "net_moment_μB_per_formula_unit": 7.0, "magnetisation_T": 0.54, "site_moments_μB": {"Eu": 6.88}, "spin_polarisation_at_fermi_level_percent": 69, "with_spin_orbit": {"sizes_of_spin_moments_μB": {"Eu": 6.84}, "net_spin_moment_μB_per_formula_unit": 6.97}, "without_it_on_the_same_k_points": {"sizes_of_spin_moments_μB": {"Eu": 6.88}, "net_spin_moment_μB_per_formula_unit": 6.99}, "list_of_orders": [{"order": "parallel spins", "energy_meV_per_magnetic_atom": 0}, {"order": "spins opposed in none of the Eu–Eu pairs at 4.66 Å and all at 8.10 Å", "energy_meV_per_magnetic_atom": 0.2}, {"order": "spins opposed in 2/3 of the Eu–Eu pairs at 4.66 Å and none at 8.10 Å", "energy_meV_per_magnetic_atom": 2.8}, {"order": "spins opposed in 2/3 of the Eu–Eu pairs at 4.66 Å and all at 8.10 Å", "energy_meV_per_magnetic_atom": 3.4}]}, "ground_state": {"method": "r²SCAN+rVV10", "program": "dft", "energy_above_hull_meV_per_atom": 1}, "notes_on_the_results": {"notes": ["By their coarse meshes of k-points, the list's energies can be several meV off.", "The magnetic order is undecided, since the lowest states are too close to rank with confidence. One of them has opposed spins and no net moment, and the values are for another.", "This is the lowest state found from four collinear starts. The list's distances and energies, per Eu, are from rougher runs with fewer k-points, on the structure relaxed from parallel spins. With the full k-points, and relaxed only where that promised a gain, the best other state lies within 0.1 meV per Eu of it.", "r²SCAN puts europium's filled 4f states too high, which often closes a gap, and then makes its magnetic order and spin polarisation unreliable. In that functional the crystal's electrons nearly fill whole bands, so the real one may well be a semiconductor.", "r²SCAN+rVV10 can choose the wrong magnetic order in a metal."]}}